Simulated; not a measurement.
{"formula": "Ba3Sb2", "space_group": "P-3m1", "property": "effective masses", "method": {"name": "r²SCAN+rVV10 without spin–orbit coupling or phonons, as the bare bands' conductivity masses, averaged over each edge's carriers at 300 K", "program": "The DFT code and BoltzTraP2 26.3.1", "known_error": "In our tests against HSE06 with spin–orbit coupling, r²SCAN's mean masses were 8% off for the electrons of 12 semiconductors and 13% off for the holes of nine, which were mostly too light."}, "notes": ["A carrier's mass is the harmonic mean over directions.", "The distance to the next band is the least at one k-point, among the states within 0.1 eV of the edge.", "Spin–orbit coupling on its heavy atoms can change the masses markedly."], "caution": "The crystal's structure or ground state is in some doubt; see the notes after the results.", "values": {"electron_mass_mₑ": 0.4, "electron_masses_by_direction_mₑ": {"in the ab plane": 0.42, "along c": 0.36}, "electron_density_of_states_mass_mₑ": 0.61, "effective_density_of_conduction_states_at_300_K_per_cm3": 1.2e+19, "conduction_bottom_at": "K", "distance_to_the_next_conduction_band_eV": 1.26, "hole_mass_mₑ": 0.37, "hole_masses_by_direction_mₑ": {"in the ab plane": 0.91, "along c": 0.17}, "hole_density_of_states_mass_mₑ": 0.45, "effective_density_of_valence_states_at_300_K_per_cm3": 7.6e+18, "valence_top_at": "Γ", "distance_to_the_next_valence_band_eV": 0.95}, "structure": {"cell": {"a": 5.888, "c": 7.326}, "sites": [["Ba", "1a", 0, 0, 0], ["Ba", "2d", "1/3", "2/3", 0.3028], ["Sb", "2d", "1/3", "2/3", 0.7877]], "relaxed_in": "r²SCAN+rVV10", "starting_structure": "a calculated one from the Open Quantum Materials Database"}, "ground_state": {"method": "r²SCAN+rVV10", "program": "dft", "energy_above_hull_meV_per_atom": 23, "magnetic_order": "none"}, "notes_on_the_results": {"notes": ["The remaining notes are on the crystal's structure and ground state.", "The crystal lies 23 meV per atom above another structure of this formula, one from our own calculations in space group Pnma.", "In r²SCAN+rVV10, a gap as narrow as this crystal's is often half the real one, or less."]}, "run_times": {"this_property": ["r²SCAN+rVV10 single point with band energies (5 atoms, 135 k-points, bands at 38 k-points): 10 s on 4 vCPUs (AMD EPYC).", "r²SCAN+rVV10 single point with band energies, 5 runs (5 atoms, 135 k-points): from 6 s (bands at 129 k-points) to 9 s (bands at 320 k-points) on 16 vCPUs (AMD EPYC), summing to 40 s.", "BoltzTraP2, band interpolation and Boltzmann transport (5 atoms, 2 bands, 441 irreducible k-points): 19 s on 4 vCPUs (AMD EPYC).", "Together these used 13 vCPU-minutes."]}}